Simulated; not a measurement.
{"formula": "Ca5(BO3)3F", "space_group": "Cm", "property": "the gap in a hybrid that is tuned to an exact condition in this crystal", "method": {"name": "an optimally tuned hybrid, starting from the crystal as relaxed in r²SCAN", "program": "Our DFT code; Quantum ESPRESSO 7.5 and the patched development version 8.0dev_s227 for the tuning; Wannier90 4.0.3", "run_in": "an optimally tuned hybrid", "in_general": "It is a PBE-based variant of Wing et al.'s hybrid (arXiv:2012.03278). Exact exchange has a share 1/ε∞ at long range. At short range it is tuned until removing an electron from a valence Wannier function costs its level's depth. Elements beyond Ni bring spin–orbit coupling. On 16 simple solids' measured cells, ours missed measured gaps by 0.13 eV on average, 0.4 at worst, allowing for omitted zero-point motion. Quantum ESPRESSO gives the energies, Wannier90 the function, pydefect the images' term and our DFT code the bands. Our own scripts find the share and the function's level and spread, and take spin–orbit coupling and off-mesh edges from a simpler hybrid.", "caveats": ["With r²SCAN's permittivity in place of a hybrid's, this version's gaps lay 0.1 eV under the published method's on average in 16 solids, and 0.3 eV under at most."]}, "notes": ["The crystal as relaxed in r²SCAN was calculated, with no atom moved, in a hybrid based on PBE whose share of exact exchange changes smoothly with the distance between electrons, from one value to another, and is half-way at 1.3 Å. That distance, set by a range parameter of 0.2 per bohr, is held fixed. Quantum ESPRESSO and Wannier90 tuned the share, and our DFT code gave the bands.", "This is the gap of a rigid lattice. Zero-point motion narrows MgO's by 0.5 eV and LiF's by 1.2 (Miglio et al., arXiv:2011.12765; Engel et al., arXiv:2205.04265)."], "structure": {"cell": {"a": 8.122, "b": 16.041, "c": 3.534, "beta": 100.77}, "sites": [["Ca", "2a", 0, 0, 0], ["Ca", "4b", 0.112, 0.3824, 0.2933], ["Ca", "4b", 0.235, 0.1783, 0.6357], ["B", "2a", 0.3542, 0, 0.6758], ["B", "4b", 0.4194, 0.304, 0.0495], ["O", "2a", 0.1822, 0, 0.5869], ["O", "4b", 0.0569, 0.1453, 0.06], ["O", "4b", 0.2639, 0.3272, 0.8476], ["O", "4b", 0.4321, 0.2282, 0.2368], ["O", "4b", 0.4413, 0.0742, 0.7212], ["F", "2a", 0.7952, 0, 0.3928]], "relaxed_in": "r²SCAN", "starting_structure": "a measured one from the Crystallography Open Database"}, "values": {"band_gap_by_the_optimally_tuned_hybrid_in_eV": 7.8, "excess_of_the_least_direct_gap_over_the_band_gap_by_the_optimally_tuned_hybrid_in_eV": 0, "tuned_share_of_exact_exchange_at_short_range_in_%": 34.7, "spread_of_the_Wannier_function_that_it's_tuned_on_in_Å²": 2.23}, "notes_on_the_results": {"notes": ["At long range the share is 35.9%, the inverse of the electronic permittivity, which by perturbation theory in r²SCAN is 2.79, the mean of the principal values 2.69, 2.81 and 2.86.", "The share at short range was tuned on a Wannier function of the topmost isolated valence bands (15 per formula unit). Of the functions nearest to O, which make up 96% of the levels near the valence top, it had the highest mean level in a first trial. Its centre is at O, and its spread is 2.23 Å².", "In exact theory, taking an electron out of the highest filled level costs just that level's depth. A solid's bands are too spread out to show whether a hybrid obeys this, so it is asked of the function. In a cell of 54 atoms, with 0.85 eV added for the hole's periodic images, taking the electron out cost 0.02 eV more than the depth at a share of 34%, and 0.11 eV less than the depth at a share of 38%. A straight line through those gives the tuned share, 34.7%. An error of a tenth in the images' term would move that by 2.5 points.", "Band gap in the tuned hybrid, without spin–orbit coupling: 7.80 eV, direct, at Γ."]}, "run_times": {"this_calculation": ["Our DFT code, r²SCAN DFPT permittivity and Born charges with their ground state (18 atoms, 48 k-points, further k-points of its own for the field's response): 16 s on 16 vCPUs (AMD EPYC).", "pydefect, image-charge correction: 2 s on 4 vCPUs (AMD EPYC).", "Our DFT code, PBE-based global hybrid single point with band energies (18 atoms, 24 k-points, bands at 4 k-points): 39 s on 16 vCPUs (AMD EPYC).", "Our DFT code, range-separated hybrid single point (18 atoms, 24 k-points): 37 s on 16 vCPUs (Intel Xeon)."]}}